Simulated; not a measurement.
{"formula": "Tl3IBrF", "space_group": "P2_1/m", "property": "spin–orbit splittings at the band edges", "method": {"name": "r²SCAN with spin–orbit coupling", "program": "dft", "known_error": "In our tests on 11 semiconductors with no atom heavier than tellurium, r²SCAN's split-off energies were typically 5% under the measured ones (in Carrier and Wei, arXiv:cond-mat/0403409), while its gaps are usually too narrow, and its spin splittings have had only one test against measurement (Sakano et al., arXiv:1205.3005)."}, "notes": ["The bands, and so the gap, were made self-consistent with spin–orbit coupling, with no atom moved.", "The crystal has an inversion, which with time reversal keeps every level twofold, so no band's spins are split.", "Coordinates of k are in the reciprocal axes of the conventional cell.", "The remaining notes are on the crystal's structure and ground state.", "Without spin–orbit coupling, the gap in r²SCAN+rVV10 of a halide of Tl or Pb is typically about 10% too narrow.", "With spin–orbit coupling a gap in r²SCAN+rVV10 is usually too narrow, so it needn't be nearer the real one than the gap without."], "values": {"r²SCAN_gap_without_the_coupling_eV": 2.92, "r²SCAN_gap_with_the_coupling_eV": 2.63, "valence_top_at": "Γ", "conduction_bottom_at": "near k = (0, 0.4, 0)", "valence_spin_splitting_meV": 0, "valence_spin_splitting_coefficient_α_eV_Å": 0, "conduction_spin_splitting_meV": 0, "conduction_spin_splitting_coefficient_α_eV_Å": 0}, "structure": {"cell": {"a": 8.296, "b": 4.797, "c": 9.69, "beta": 105.47}, "sites": [["Tl", "2e", 0.0204, 0.25, 0.367], ["Tl", "2e", 0.4624, 0.25, 0.2682], ["Tl", "2e", 0.8103, 0.25, 0.9447], ["I", "2e", 0.2725, 0.25, 0.8094], ["Br", "2e", 0.702, 0.25, 0.5746], ["F", "2e", 0.0815, 0.25, 0.1305]], "relaxed_in": "r²SCAN+rVV10", "starting_structure": "a calculated one from the Alexandria database"}, "ground_state": {"method": "r²SCAN+rVV10", "program": "dft", "energy_above_hull_meV_per_atom": 11, "magnetic_order": "none"}, "notes_on_the_results": {"notes": ["Without the coupling, neither edge is a threefold level that lies clear of the other bands, so no split-off energy is given."]}, "run_times": {"this_property": ["r²SCAN single point, 2 runs (12 atoms): 10 s (32 k-points) and 17 s (100 k-points) on 4 vCPUs (Intel Xeon).", "r²SCAN single point with band energies, 2 runs (12 atoms, 32 k-points): 10 s (bands at 78 k-points) and 10 s (bands at 48 k-points) on 16 vCPUs (Intel Xeon).", "r²SCAN single point with band energies, 2 runs (12 atoms, 32 k-points): 17 s (bands at 15 k-points) and 25 s (bands at 30 k-points) on 4 vCPUs (Intel Xeon).", "r²SCAN+SOC single point with band energies (12 atoms, 32 k-points, with a search for the band edges over many further k-points): 14 s on 16 vCPUs (Intel Xeon).", "Together these used 14 vCPU-minutes."]}}